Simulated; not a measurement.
{"material": "amorphous SiO₂/largely crystalline HfO₂ with an oxide layer of 50% Ca and 50% Sm", "family": "dipole layers between amorphous silica and largely crystalline hafnia", "design": {"dopant": "Sm", "codopant": "Ca", "share": 50}, "added_cations_1e14_per_cm2": {"Ca": 3.63, "Sm": 3.63}, "method": "Learned potentials made this structure. NEP89 quenched the two films, and PET-MAD relaxed them, and then, with every mass set to 25 u, melted the middle of the stack at 5000 K, held it at 3200 K for 4.5 ps, cooled it to 1400 K in 9 ps and then to 100 K, and relaxed it. r²SCAN in our DFT code at 500 eV (PAW, Γ point, dipole correction) then relaxed it for up to 12 steps, towards 0.12 eV/Å. Atoms tagged 0 stayed where the potentials put them, and those tagged 2 moved as one body. The undoped stacks' and crystalline oxides' values were calculated beforehand in our DFT code, with the same PAW files. A threshold shift is the vacuum step of a blank, which is the same stack with a layer of HfO₂, less this stack's. The learned potential is poor for open 4f shells, so it melted Y in place of Sm, and only the DFT relaxation tells the two apart. There Sm is trivalent, with its 4f electrons held in the core, so their levels are left out of the gap.", "check_against_measurements": "This method missed its check: for six elements, differences between mean shifts were 0.32 V off, where 0.25 was allowed and predicting no change gives 0.44. That supports a large change's direction, and not its size. The other quantities are unchecked. No measured shift was compared for Ca. No measured shift was compared for Sm.", "limits": "There is no silicon channel, gate metal or fixed charge, and the layer was put at the interface by hand. The potentials have no explicit long-range electrostatics. PET-MAD's energies favour large dipoles more than r²SCAN's do, so it probably exaggerates differences between layers. The slab's free faces can set its gap. The melt's height is fixed by an assumed volume for each oxide, which the added thickness mostly repeats.", "note": "This is one small glass. Its step scatters from glass to glass by 0.6 to 1.2 V, depending on the layer, so only the mean of many is a prediction. A state's shares are as our DFT code divides it among the atoms, and another division would give other shares.", "caution": "Some of these results are doubtful; see the notes after them.", "zero_of_the_shifts": "The blank only adds HfO₂ to HfO₂, which should shift nothing, yet its vacuum step lies 0.26 ± 0.05 V from that of the stack with no layer, for an unknown cause. So the zero of these shifts is unsure by about that much, and those from the blank were mostly more negative than the measured ones.", "threshold_shift_of_all_cells_V": {"mean": -0.645, "standard_error": 0.078, "cells": 128, "mean_from_the_stack_with_no_layer": -0.38}, "r2SCAN": {"vacuum_step_hafnia_less_silica_eV": -1.425, "slab_gap_eV": 4.131, "highest_filled_state_shares": {"Si": 0.0, "O": 0.93, "Hf": 0.01, "Sm": 0.03, "Ca": 0.02}, "lowest_empty_state_shares": {"Si": 0.0, "O": 0.39, "Hf": 0.61, "Sm": 0.0, "Ca": 0.0}, "threshold_shift_V": 0.052, "largest_force_left_eV_per_angstrom": 0.147, "dopants": {"Ca": {"effective_coordination_number": 5.11, "oxygen_bond_angstrom": 2.367, "share_of_its_oxygens_on_Si": 0.55, "share_of_its_oxygens_on_Hf": 0.4}, "Sm": {"effective_coordination_number": 5.25, "oxygen_bond_angstrom": 2.322, "share_of_its_oxygens_on_Si": 0.3, "share_of_its_oxygens_on_Hf": 0.65}}, "Si_O_Si_bridges": 44, "oxygens_on_one_Si": 8, "O_O_bonds": 0}, "structure_from_the_learned_potentials": {"cell_angstrom": [10.5, 10.5, 29.0], "elements": "Si Si Si O Si O Si O O O O Si Si Si Si O O Si O Si Si O O Si O Si O O Si O O Si O Si O Si Si O Si Si Si O O O O O O O O Si O O O O Si O O O O O O O O O O O O O O O O O O Hf Hf O O O O O O O O O Hf O O O O O O O O Hf O O O Hf O Hf O O Hf O Hf Hf Hf O O O Hf O O Hf Hf O O Hf O O Hf Hf O O O Hf Hf O O Hf Hf O Hf O O O O Hf Hf O O Hf O O O O Sm O O O O O Ca Sm Sm O Ca O Ca Sm O Ca", "tags": "101111000111011101011101101001101000010001110000010101001001000001010111211112112111222122212111221211221122222222112222112121111211212112121221111111111111111111", "positions_angstrom": [[4.538, 6.192, 10.53], [4.583, 10.281, 6.277], [6.048, 5.924, 13.98], [9.975, 0.218, 12.21], [3.919, 7.973, 13.033], [8.422, 3.94, 10.207], [7.96, 3.932, 8.663], [3.571, 0.845, 5.519], [2.392, 4.998, 7.781], [0.415, 3.24, 11.243], [5.742, 6.964, 9.773], [8.176, 6.424, 12.003], [2.43, 1.911, 6.036], [2.917, 0.053, 11.616], [4.548, 3.153, 10.574], [3.238, 0.546, 10.092], [4.439, 0.126, 7.88], [1.905, 2.961, 11.914], [9.932, 1.533, 7.535], [9.411, 3.798, 11.452], [8.616, 0.926, 11.644], [4.229, 6.917, 11.894], [4.771, 2.489, 9.058], [0.184, 9.232, 12.061], [5.067, 4.685, 10.566], [3.667, 1.329, 8.681], [3.137, 6.377, 9.812], [2.744, 3.464, 5.608], [8.448, 7.494, 6.834], [8.014, 7.815, 12.77], [4.081, 9.57, 12.472], [3.612, 7.319, 6.564], [2.278, 1.397, 12.352], [7.721, 10.218, 6.095], [0.664, 5.128, 5.915], [2.115, 6.365, 8.612], [6.062, 6.389, 8.302], [8.738, 2.504, 12.235], [2.249, 4.91, 6.156], [8.604, 1.15, 8.389], [9.87, 1.815, 5.931], [2.916, 3.387, 10.754], [10.125, 8.536, 10.687], [8.554, 6.603, 10.398], [9.361, 3.34, 5.594], [0.924, 1.578, 5.467], [7.606, 2.42, 8.204], [9.434, 7.773, 8.112], [8.337, 8.736, 5.793], [9.819, 7.343, 9.631], [4.711, 6.505, 7.442], [5.156, 2.305, 11.742], [7.852, 10.403, 7.708], [7.365, 0.387, 12.484], [9.651, 4.77, 6.338], [9.295, 4.494, 7.91], [0.656, 6.442, 9.365], [6.132, 10.405, 5.75], [3.072, 6.178, 5.508], [8.227, 3.162, 14.818], [4.128, 8.732, 5.978], [7.008, 7.414, 7.528], [8.808, 6.131, 6.003], [6.715, 4.896, 8.292], [2.352, 7.602, 7.574], [7.456, 0.332, 17.817], [8.712, 0.802, 5.352], [1.738, 9.462, 11.636], [2.51, 1.845, 7.663], [8.733, 0.911, 10.01], [6.85, 5.602, 12.552], [1.798, 3.781, 13.318], [8.757, 1.726, 23.575], [3.78, 7.13, 19.372], [8.734, 10.487, 19.413], [7.494, 5.274, 19.325], [2.198, 1.968, 15.84], [8.727, 3.477, 21.62], [5.014, 0.112, 18.023], [1.81, 3.685, 18.424], [1.072, 8.712, 23.648], [4.839, 8.77, 20.054], [9.81, 3.703, 17.663], [9.963, 5.164, 20.028], [4.881, 5.214, 22.104], [8.76, 8.718, 23.584], [8.724, 10.465, 21.628], [2.099, 6.613, 18.351], [6.001, 3.467, 21.808], [3.511, 1.718, 23.587], [8.73, 6.976, 21.619], [4.838, 7.613, 17.713], [0.757, 6.97, 21.819], [3.52, 3.472, 19.327], [4.441, 2.79, 17.666], [7.321, 3.32, 17.654], [3.512, 8.709, 23.575], [7.471, 6.967, 23.201], [2.478, 0.654, 18.151], [10.137, 5.222, 22.106], [7.025, 5.837, 15.267], [7.619, 9.018, 15.713], [7.465, 3.472, 23.201], [3.478, 6.948, 21.627], [8.602, 6.851, 19.531], [3.636, 10.369, 19.559], [10.137, 8.717, 22.118], [3.471, 10.471, 21.63], [3.472, 3.458, 21.621], [3.51, 5.205, 23.581], [10.137, 1.72, 22.113], [1.07, 1.72, 23.643], [1.067, 5.22, 23.639], [7.468, 10.469, 23.209], [6.292, 9.089, 17.278], [10.169, 0.928, 15.641], [0.749, 3.47, 21.822], [2.222, 10.465, 23.218], [6.321, 8.715, 23.632], [0.75, 10.467, 21.835], [8.656, 3.602, 19.436], [8.254, 4.461, 16.157], [6.316, 5.218, 23.63], [10.049, 5.296, 15.69], [8.757, 5.226, 23.571], [0.777, 5.236, 17.424], [6.229, 1.85, 18.387], [10.127, 10.085, 17.95], [4.566, 1.758, 19.995], [2.22, 6.962, 23.211], [0.771, 8.401, 18.416], [2.369, 8.78, 19.566], [4.88, 1.719, 22.11], [9.886, 8.698, 20.032], [6.318, 1.725, 23.634], [9.957, 1.654, 19.75], [7.532, 8.448, 18.813], [4.888, 8.713, 22.108], [3.87, 0.933, 16.359], [5.996, 10.468, 21.824], [1.205, 8.513, 16.473], [2.221, 3.466, 23.209], [6.003, 6.964, 21.81], [4.371, 5.207, 19.823], [0.037, 8.499, 13.488], [2.674, 7.602, 13.907], [3.294, 3.712, 15.021], [4.929, 4.793, 14.071], [7.433, 1.859, 19.912], [4.851, 2.042, 15.095], [9.961, 6.852, 17.994], [4.803, 9.691, 15.678], [3.235, 7.556, 16.078], [9.898, 9.397, 15.586], [0.61, 1.663, 17.541], [5.319, 7.501, 13.962], [0.823, 6.232, 14.038], [2.168, 5.379, 15.929], [10.278, 2.438, 14.194], [6.688, 9.279, 13.8], [9.392, 5.208, 12.335], [6.368, 2.703, 13.491]]}, "structure_after_r2SCAN": {"cell_angstrom": [10.5, 10.5, 29.0], "elements": "Si Si Si O Si O Si O O O O Si Si Si Si O O Si O Si Si O O Si O Si O O Si O O Si O Si O Si Si O Si Si Si O O O O O O O O Si O O O O Si O O O O O O O O O O O O O O O O O O Hf Hf O O O O O O O O O Hf O O O O O O O O Hf O O O Hf O Hf O O Hf O Hf Hf Hf O O O Hf O O Hf Hf O O Hf O O Hf Hf O O O Hf Hf O O Hf Hf O Hf O O O O Hf Hf O O Hf O O O O Sm O O O O O Ca Sm Sm O Ca O Ca Sm O Ca", "tags": "101111000111011101011101101001101000010001110000010101001001000001010111211112112111222122212111221211221122222222112222112121111211212112121221111111111111111111", "positions_angstrom": [[4.551, 6.197, 10.508], [4.583, 10.281, 6.277], [6.213, 5.921, 13.823], [10.001, 0.189, 12.201], [4.029, 8.028, 12.963], [8.502, 3.918, 10.185], [7.96, 3.932, 8.663], [3.571, 0.845, 5.519], [2.392, 4.998, 7.781], [0.518, 3.236, 11.368], [5.735, 7.003, 9.759], [8.287, 6.414, 11.922], [2.43, 1.911, 6.036], [2.969, 0.088, 11.6], [4.618, 3.171, 10.562], [3.242, 0.586, 10.082], [4.439, 0.126, 7.88], [2.065, 3.039, 11.973], [9.932, 1.533, 7.535], [9.492, 3.794, 11.438], [8.66, 0.921, 11.601], [4.179, 6.877, 11.882], [4.771, 2.489, 9.058], [0.249, 9.219, 11.993], [5.117, 4.707, 10.511], [3.667, 1.329, 8.681], [3.142, 6.364, 9.801], [2.744, 3.464, 5.608], [8.448, 7.494, 6.834], [8.171, 7.789, 12.708], [4.154, 9.602, 12.36], [3.612, 7.319, 6.564], [2.358, 1.432, 12.375], [7.721, 10.218, 6.095], [0.664, 5.128, 5.915], [2.115, 6.365, 8.612], [6.062, 6.389, 8.302], [8.797, 2.486, 12.171], [2.249, 4.91, 6.156], [8.604, 1.15, 8.389], [9.87, 1.815, 5.931], [2.991, 3.41, 10.739], [10.173, 8.555, 10.622], [8.587, 6.6, 10.318], [9.361, 3.34, 5.594], [0.924, 1.578, 5.467], [7.606, 2.42, 8.204], [9.434, 7.773, 8.112], [8.337, 8.736, 5.793], [9.849, 7.344, 9.6], [4.711, 6.505, 7.442], [5.254, 2.376, 11.755], [7.852, 10.403, 7.708], [7.382, 0.438, 12.415], [9.651, 4.77, 6.338], [9.295, 4.494, 7.91], [0.668, 6.423, 9.363], [6.132, 10.405, 5.75], [3.072, 6.178, 5.508], [8.795, 3.4, 14.618], [4.128, 8.732, 5.978], [7.008, 7.414, 7.528], [8.808, 6.131, 6.003], [6.715, 4.896, 8.292], [2.352, 7.602, 7.574], [7.78, 0.67, 17.668], [8.712, 0.802, 5.352], [1.779, 9.518, 11.57], [2.51, 1.845, 7.663], [8.796, 0.88, 9.982], [6.935, 5.605, 12.371], [2.043, 3.882, 13.346], [9.289, 2.176, 23.345], [4.235, 7.542, 19.229], [9.117, 10.908, 19.23], [8.056, 5.744, 19.053], [2.475, 1.954, 15.557], [9.258, 3.926, 21.39], [5.302, 0.42, 17.672], [2.272, 4.086, 18.166], [1.604, 9.162, 23.418], [5.38, 9.232, 19.788], [10.217, 4.078, 17.436], [10.546, 5.632, 19.696], [5.413, 5.664, 21.875], [9.292, 9.168, 23.354], [9.256, 10.915, 21.398], [2.556, 7.08, 18.187], [6.533, 3.917, 21.578], [4.043, 2.168, 23.357], [9.261, 7.426, 21.389], [5.312, 7.867, 17.575], [1.288, 7.42, 21.589], [3.952, 3.954, 19.15], [4.934, 3.582, 17.506], [7.743, 3.7, 17.383], [4.044, 9.159, 23.345], [8.002, 7.417, 22.971], [2.794, 0.941, 18.038], [10.668, 5.672, 21.876], [7.277, 5.962, 15.032], [7.928, 9.104, 15.768], [7.997, 3.921, 22.971], [4.009, 7.397, 21.397], [9.214, 7.292, 19.311], [4.104, 10.802, 19.359], [10.669, 9.167, 21.888], [4.003, 10.921, 21.4], [4.004, 3.908, 21.391], [4.042, 5.655, 23.351], [10.669, 2.169, 21.883], [1.602, 2.17, 23.413], [1.599, 5.67, 23.409], [8.0, 10.919, 22.979], [6.729, 9.351, 17.337], [10.382, 0.853, 15.413], [1.281, 3.919, 21.592], [2.753, 10.915, 22.988], [6.853, 9.165, 23.402], [1.282, 10.917, 21.605], [9.052, 3.98, 19.181], [8.68, 4.762, 15.89], [6.848, 5.668, 23.4], [10.333, 5.907, 15.651], [9.289, 5.676, 23.342], [1.108, 5.684, 17.357], [6.546, 2.271, 18.008], [10.482, 10.459, 17.818], [5.02, 2.19, 19.701], [2.752, 7.411, 22.982], [1.392, 8.989, 18.286], [2.889, 9.182, 19.57], [5.412, 2.169, 21.881], [10.435, 9.133, 19.855], [6.85, 2.174, 23.404], [10.354, 2.094, 19.56], [8.031, 8.882, 18.794], [5.42, 9.163, 21.878], [3.962, 0.637, 16.059], [6.528, 10.918, 21.594], [2.076, 9.301, 16.424], [2.753, 3.915, 22.98], [6.534, 7.414, 21.58], [4.849, 5.655, 19.674], [0.194, 8.42, 13.38], [2.806, 7.765, 13.9], [3.693, 3.824, 15.398], [5.207, 4.699, 14.018], [7.78, 2.335, 19.577], [5.234, 1.934, 15.318], [10.507, 7.539, 17.701], [5.018, 9.597, 15.332], [3.671, 7.691, 15.96], [10.302, 9.252, 15.532], [0.9, 1.958, 17.234], [5.436, 7.451, 13.821], [1.181, 6.147, 13.845], [2.439, 5.672, 15.848], [10.595, 2.182, 13.861], [6.872, 9.275, 13.826], [9.496, 5.234, 12.249], [6.57, 2.667, 13.476]]}, "notes_on_the_results": {"known_limit": "Where our DFT code holds a lanthanide's 4f shell in the core, it uses pslibrary's PAW files with an added f projector. That projector was set by agreement with VASP, so a repeat in VASP isn't wholly independent. "}, "run_times": ["melt and quench of 2 cells with the learned potential PET-MAD, 64 runs (162 atoms): 2,143 to 5,808 s each on 4 vCPUs (AMD EPYC, Intel Xeon).", "r²SCAN relaxation in our DFT code, 128 runs (162 atoms): 126 to 911 s each on 16 vCPUs (AMD EPYC, Intel Xeon).", "HSE06 single point in our DFT code, 4 runs (162 atoms): 661 to 1,191 s each on 16 vCPUs (AMD EPYC, Intel Xeon)."]}